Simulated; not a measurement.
{"formula": "Sr2IrSi", "space_group": "R3m", "property": "electric field gradients and quadrupole couplings", "method": {"name": "r²SCAN+rVV10", "program": "dft", "known_error": "These runs use's own PAW data, which differ from the ground state's."}, "notes": ["The gradients are for atoms at rest. Vzz is the tensor's principal value of largest size. A coupling is the size of eQVzz/h, for the isotope's tabulated quadrupole moment Q (Stone, IAEA, INDC(NDS)-0833, 2021). A site's number counts its element's sites in the structure's order.", "Spin–orbit coupling is left out, which can move the gradients at and beside Ir. In our tests it moved some heavy elements' by next to nothing, and Bi's in Bi₂Se₃ by over half."], "caution": "Some of these results are doubtful; see the notes after them.", "structure": {"cell": {"a": 4.142, "c": 25.045}, "sites": [["Sr", "3a", 0, 0, 0], ["Sr", "3a", 0, 0, 0.1723], ["Ir", "3a", 0, 0, 0.4194], ["Si", "3a", 0, 0, 0.7529]], "relaxed_in": "r²SCAN+rVV10", "starting_structure": "a calculated one from the Alexandria database"}, "values": {"sites": {"Sr1": {"Vzz_1e21_V_per_m2": -3.86, "asymmetry": 0.0, "isotope": "87Sr", "quadrupole_coupling_size_MHz": 28.5, "highest_NQR_line_MHz": 4.75}, "Sr2": {"Vzz_1e21_V_per_m2": -3.76, "asymmetry": 0.0, "isotope": "87Sr", "quadrupole_coupling_size_MHz": 27.7, "highest_NQR_line_MHz": 4.62}, "Ir": {"Vzz_1e21_V_per_m2": 20.5, "asymmetry": 0.0, "Vzz_axis": "along c", "isotope": "191Ir", "quadrupole_coupling_size_MHz": 405, "highest_NQR_line_MHz": 202}, "Si": {"Vzz_1e21_V_per_m2": 4.92, "asymmetry": 0.0}}}, "ground_state": {"method": "r²SCAN+rVV10", "program": "dft", "energy_above_hull_meV_per_atom": 17, "magnetic_order": "none"}, "notes_on_the_results": {"notes": ["By Löwdin's projections in the DFT code, Ir's d orbitals hold 8.17 electrons, and dxy + dx²−y² − (dxz + dyz)/2 − dz² is −0.13, with z along the axis of Vzz. These counts move charge from anions to cations, so they compare only between sites with like neighbours, and to about 0.03 electron. A positive imbalance makes Vzz more positive, but uneven p orbitals, which aren't counted, often outweigh it.", "The gradient at Ir is less sure than the known error says.", "At Sr1, Sr2 and Si, a coarser mesh of k-points may change the gradient by up to a quarter, or by 0.04 × 10²¹ V/m² where it is small."]}, "run_times": {"this_property": ["r²SCAN+rVV10 single point with electric field gradients (4 atoms, 10,584 k-points): 4.1 min on 4 vCPUs (Intel Xeon).", "r²SCAN+rVV10 single point with electric field gradients on a coarser k-mesh as a check (4 atoms, 3,200 k-points): 45 s on 4 vCPUs (Intel Xeon).", "r²SCAN+rVV10 single point (4 atoms, 2,048 k-points): 29 s on 4 vCPUs (AMD EPYC).", "Together these used 21 vCPU-minutes."]}}